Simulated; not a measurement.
{"formula": "C12H8CdN2O3S2", "space_group": "P-1", "property": "electric field gradients and quadrupole couplings", "method": {"name": "r²SCAN+rVV10", "program": "dft", "known_error": "In our tests on 74 crystals, 83 quadrupole couplings of various elements lay typically 10% from the measured ones, and within 25% four times in five, though small ones can be far off."}, "notes": ["The gradients are for atoms at rest. Vzz is the tensor's principal value of largest size. A coupling is the size of eQVzz/h, for the isotope's tabulated quadrupole moment Q (Stone, IAEA, INDC(NDS)-0833, 2021). A site's number counts its element's sites in the structure's order.", "Our tests had no ²H, and no ¹⁴N in a molecule. Where water or a CH₃, NH₃ or NH₄ group turns, a measured coupling is an average, and can be far smaller.", "The remaining notes are on the crystal's structure and ground state.", "The gap in r²SCAN+rVV10 is typically 20 to 30% too narrow, by our tests."], "caution": "Some of these results are doubtful; see the notes after them.", "structure": {"cell": {"a": 6.395, "b": 9.17, "c": 10.5, "alpha": 76.35, "beta": 83.51, "gamma": 83.22}, "sites": [["N", "2i", 0.2252, 0.1801, 0.3911], ["N", "2i", 0.2383, 0.1159, 0.1491], ["H", "2i", 0.1823, 0.3307, 0.5114], ["H", "2i", 0.2013, 0.1357, 0.718], ["H", "2i", 0.2054, 0.1837, 0.9517], ["H", "2i", 0.2472, 0.919, 0.9164], ["H", "2i", 0.2602, 0.8618, 0.7064], ["H", "2i", 0.3105, 0.7059, 0.105], ["H", "2i", 0.3218, 0.6732, 0.5674], ["H", "2i", 0.3472, 0.6158, 0.3469], ["Cd", "2i", 0.1983, 0.3553, 0.1878], ["C", "2i", 0.2072, 0.2122, 0.5085], ["C", "2i", 0.2182, 0.1011, 0.6253], ["C", "2i", 0.2316, 0.0865, 0.0322], ["C", "2i", 0.2512, 0.952, 0.6184], ["C", "2i", 0.2555, 0.9394, 0.013], ["C", "2i", 0.2553, 0.0344, 0.3825], ["C", "2i", 0.2654, 0.0007, 0.2547], ["C", "2i", 0.2713, 0.9145, 0.4947], ["C", "2i", 0.2894, 0.8204, 0.1182], ["C", "2i", 0.2941, 0.8486, 0.2439], ["C", "2i", 0.3061, 0.7627, 0.4798], ["C", "2i", 0.3186, 0.731, 0.3589], ["O", "2i", 0.1755, 0.6678, 0.8937], ["O", "2i", 0.3355, 0.4111, 0.9735], ["O", "2i", 0.4847, 0.5656, 0.7718], ["S", "2i", 0.0912, 0.454, 0.7526], ["S", "2i", 0.2881, 0.5326, 0.8579]], "relaxed_in": "r²SCAN+rVV10", "starting_structure": "a measured one from the Crystallography Open Database"}, "values": {"sites": {"N1": {"Vzz_1e21_V_per_m2": -7.22, "asymmetry": 0.07, "Vzz_axis": "at 58° to its shortest bond (to C)", "isotope": "14N", "quadrupole_coupling_size_MHz": 3.57, "highest_NQR_line_MHz": 2.74}, "N2": {"Vzz_1e21_V_per_m2": -6.95, "asymmetry": 0.06, "Vzz_axis": "at 58° to its shortest bond (to C)", "isotope": "14N", "quadrupole_coupling_size_MHz": 3.44, "highest_NQR_line_MHz": 2.63}, "H1": {"Vzz_1e21_V_per_m2": 2.76, "asymmetry": 0.07, "isotope": "2H", "quadrupole_coupling_size_MHz": 0.191, "highest_NQR_line_MHz": 0.146}, "H2": {"Vzz_1e21_V_per_m2": 2.86, "asymmetry": 0.06, "isotope": "2H", "quadrupole_coupling_size_MHz": 0.198, "highest_NQR_line_MHz": 0.151}, "H3": {"Vzz_1e21_V_per_m2": 2.7, "asymmetry": 0.08, "isotope": "2H", "quadrupole_coupling_size_MHz": 0.187, "highest_NQR_line_MHz": 0.144}, "H4": {"Vzz_1e21_V_per_m2": 2.91, "asymmetry": 0.05, "isotope": "2H", "quadrupole_coupling_size_MHz": 0.201, "highest_NQR_line_MHz": 0.153}, "H5": {"Vzz_1e21_V_per_m2": 2.69, "asymmetry": 0.06, "isotope": "2H", "quadrupole_coupling_size_MHz": 0.186, "highest_NQR_line_MHz": 0.142}, "H6": {"Vzz_1e21_V_per_m2": 2.83, "asymmetry": 0.05, "isotope": "2H", "quadrupole_coupling_size_MHz": 0.195, "highest_NQR_line_MHz": 0.149}, "H7": {"Vzz_1e21_V_per_m2": 2.76, "asymmetry": 0.08, "isotope": "2H", "quadrupole_coupling_size_MHz": 0.191, "highest_NQR_line_MHz": 0.147}, "H8": {"Vzz_1e21_V_per_m2": 2.79, "asymmetry": 0.07, "isotope": "2H", "quadrupole_coupling_size_MHz": 0.193, "highest_NQR_line_MHz": 0.148}, "Cd": {"Vzz_1e21_V_per_m2": 10.5, "asymmetry": 0.86}, "C1": {"Vzz_1e21_V_per_m2": 3.36, "asymmetry": 0.63}, "C2": {"Vzz_1e21_V_per_m2": 2.88, "asymmetry": 0.13}, "C3": {"Vzz_1e21_V_per_m2": 3.48, "asymmetry": 0.71}, "C4": {"Vzz_1e21_V_per_m2": 3.92, "asymmetry": 0.14}, "C5": {"Vzz_1e21_V_per_m2": 2.97, "asymmetry": 0.13}, "C6": {"Vzz_1e21_V_per_m2": 2.25, "asymmetry": 0.9}, "C7": {"Vzz_1e21_V_per_m2": 2.15, "asymmetry": 0.94}, "C8": {"Vzz_1e21_V_per_m2": 2.77, "asymmetry": 0.12}, "C9": {"Vzz_1e21_V_per_m2": 4.22, "asymmetry": 0.17}, "C10": {"Vzz_1e21_V_per_m2": 2.91, "asymmetry": 0.16}, "C11": {"Vzz_1e21_V_per_m2": 3.19, "asymmetry": 0.38}, "C12": {"Vzz_1e21_V_per_m2": 3.01, "asymmetry": 0.38}, "O1": {"Vzz_1e21_V_per_m2": 12.7, "asymmetry": 0.13, "isotope": "17O", "quadrupole_coupling_size_MHz": 7.85, "highest_NQR_line_MHz": 2.35}, "O2": {"Vzz_1e21_V_per_m2": 13.6, "asymmetry": 0.1, "isotope": "17O", "quadrupole_coupling_size_MHz": 8.44, "highest_NQR_line_MHz": 2.53}, "O3": {"Vzz_1e21_V_per_m2": 13.9, "asymmetry": 0.21, "isotope": "17O", "quadrupole_coupling_size_MHz": 8.58, "highest_NQR_line_MHz": 2.55}, "S1": {"Vzz_1e21_V_per_m2": 23.7, "asymmetry": 0.51, "isotope": "33S", "quadrupole_coupling_size_MHz": 39.8, "highest_NQR_line_MHz": 20.7}, "S2": {"Vzz_1e21_V_per_m2": -0.86, "asymmetry": 0.67, "isotope": "33S", "quadrupole_coupling_size_MHz": 1.44, "highest_NQR_line_MHz": 0.775}}}, "ground_state": {"method": "r²SCAN+rVV10", "program": "dft", "energy_above_hull_meV_per_atom": 218, "magnetic_order": "none"}, "notes_on_the_results": {"notes": ["By Löwdin's projections, N1's p orbital along the axis of Vzz holds 1.60 electrons, and the two across it 1.19 each on average; N2's p orbital along the axis of Vzz holds 1.59 electrons, and the two across it 1.20 each on average. These counts move charge from anions to cations, so they compare only between sites with like neighbours, and to about 0.03 electron. In our tests such counts followed large changes of a gradient, but not always those of about 10%.", "Where the asymmetry is near 1, Vzz's sign and axis say little."]}, "run_times": {"this_property": ["r²SCAN+rVV10 single point with electric field gradients (56 atoms, 72 k-points): 26 s on 16 vCPUs (AMD EPYC).", "r²SCAN+rVV10 single point (56 atoms, 72 k-points): 61 s on 16 vCPUs (AMD EPYC).", "Together these used 23 vCPU-minutes."]}}